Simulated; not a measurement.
{"formula": "Fe4CoSiB2", "space_group": "I4/mcm", "property": "electric field gradients and quadrupole couplings", "method": {"name": "r²SCAN", "program": "dft", "known_error": "In our tests on 74 crystals, none a known magnet or with a U, 83 quadrupole couplings lay typically 10% from the measured ones, but small ones can be far off, and in four salts with nearly degenerate d orbitals Fe's Mössbauer splittings were mostly 1.6 to 3 times too large."}, "notes": ["The gradients are for atoms at rest. Vzz is the tensor's principal value of largest size. A coupling is the size of eQVzz/h, for the isotope's tabulated quadrupole moment Q (Stone, IAEA, INDC(NDS)-0833, 2021).", "The gradients are those of the magnetic state, whose order, uneven filling of the orbitals or slight distortion can give a site a gradient or an asymmetry that the structure's symmetry forbids. Where it makes a site's atoms differ, the largest is given. An NQR line leaves out the hyperfine field of that order, which would split it.", "The remaining notes are on the crystal's structure and ground state.", "r²SCAN puts the magnetic metals Cr, Fe and Co too low in energy beside many of their compounds, so one that has been made can seem unstable, most of all where that element is among its competing phases.", "r²SCAN can give a metal moments that are too large, or that the real one lacks, and can choose the wrong order."], "caution": "Some of these results are doubtful; see the notes after them.", "structure": {"cell": {"a": 5.522, "c": 10.173}, "sites": [["Fe", "16l", 0.1661, 0.6661, 0.1396], ["Co", "4c", 0, 0, 0], ["Si", "4a", 0, 0, 0.25], ["B", "8h", 0.3792, 0.8792, 0]], "relaxed_in": "r²SCAN", "starting_structure": "a calculated one from the Materials Project"}, "values": {"sites": {"Fe": {"Vzz_1e21_V_per_m2": -2.25, "asymmetry": 0.39}, "Co": {"Vzz_1e21_V_per_m2": 4.59, "asymmetry": 0.0, "isotope": "59Co", "quadrupole_coupling_size_MHz": 46.6, "highest_NQR_line_MHz": 9.98}, "Si": {"Vzz_1e21_V_per_m2": 1.81, "asymmetry": 0.0}, "B": {"Vzz_1e21_V_per_m2": 0.25, "asymmetry": 0.48, "Vzz_axis": "at right angles to c (towards a neighbouring B)", "isotope": "11B", "quadrupole_coupling_size_MHz": 0.247, "highest_NQR_line_MHz": 0.128}}}, "ground_state": {"method": "r²SCAN", "program": "dft", "energy_above_hull_meV_per_atom": 82, "magnetic_order": "ferromagnetic"}, "notes_on_the_results": {"notes": ["By Löwdin's projections, B's p orbital along the axis of Vzz holds 0.90 electrons, and the two across it 1.00 each on average. These counts move charge from anions to cations, so they compare only between sites with like neighbours, and to about 0.03 electron. In our tests an imbalance of under 0.2 electron followed the gradient poorly.", "At Fe, Co and Si, a coarser mesh of k-points may change the gradient by up to a quarter, or by 0.04 × 10²¹ V/m² where it is small."]}, "run_times": {"this_property": ["r²SCAN single point with electric field gradients, 2 runs (16 atoms, spin-polarised): 28 s (600 k-points) and 45 s (1,152 k-points) on 16 vCPUs (AMD EPYC).", "r²SCAN single point (16 atoms, 600 k-points, spin-polarised): 32 s on 16 vCPUs (AMD EPYC).", "Together these used 28 vCPU-minutes."]}}